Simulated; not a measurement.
{"formula": "CaPd2Zn3", "space_group": "Cmcm", "property": "orbital make-up of the electronic states", "method": {"name": "r²SCAN, with Löwdin's projections of the states", "program": "our DFT code", "known_error": "In our tests on 61 crystals, our DFT code and VASP agreed within 0.05 eV on a centre and 1 point on a share nine times in ten, but another choice of orbitals often changes a share by 10 to 60% of itself, and typically moves a centre by 0.1 eV, or by 0.3 for an early metal's d and 0.7 for a metal's p."}, "notes": ["Our DFT code projects the states on free atoms' orbitals, made orthogonal by Löwdin's method, and our own script averages over energy, so counts and shares are approximate.", "A shell's centre is the mean energy of the middle 80% of its filled states, over all its element's atoms, and its marks are the means around their 10% and 90% points. Its count includes its share of the bonds, so a formally empty shell has one too.", "In our tests against measurement (in arXiv:1505.05245 and arXiv:2007.11150), r²SCAN put the d states of Zn and Cd 1.6 to 3.2 eV too high.", "Energies are from the Fermi level, and states are counted down to −12 eV, or −17 for Zn 3d. A shell may have gaps between its marks, so its centre is a mean and needn't be a level. Weight in a distant band can pull a mark far out, and the centre too.", "Densities of states are of both spins, and are converged to about 5%, except beside narrow peaks and in dips. Those at the Fermi level are averaged over about 0.1 eV, so beside a steep edge they take in its tail.", "The empty d shell of Ca is projected on for the shares, and not for the counts.", "The d shell of Ca is wide enough to take in part of the neighbours' states, so its weight at the Fermi level can be too high."], "caution": "Some of these results are doubtful; see the notes after them.", "structure": {"cell": {"a": 9.485, "b": 8.199, "c": 5.565}, "sites": [["Ca", "4c", 0, 0.1564, 0.25], ["Pd", "8e", 0.2762, 0, 0], ["Zn", "4c", 0, 0.5422, 0.25], ["Zn", "8g", 0.182, 0.7685, 0.25]], "relaxed_in": "r²SCAN", "starting_structure": "a calculated one from the Alexandria database"}, "values": {"filled_shells": {"Pd 4d": {"electrons_per_atom": 9.6, "centre_eV": -3.33, "lower_mark_eV": -5.1, "upper_mark_eV": -2.1}, "Zn 3d": {"electrons_per_atom": 10.0, "centre_eV": -7.43, "lower_mark_eV": -7.9, "upper_mark_eV": -6.9}}, "states_at_the_fermi_level_per_eV_per_atom": 0.36, "mean_states_per_eV_per_atom_in_ranges_from_the_fermi_level": {"−1.5 to 0 eV": 0.32, "−0.3 to 0 eV": 0.37, "0 to 0.3 eV": 0.39, "0 to 1.5 eV": 0.41}, "shares_at_the_fermi_level_percent": {"Ca 3d": 20, "Pd 4d": 13, "Zn 3d": 1, "the rest": 66}, "states_at_the_fermi_level_per_eV_per_atom_of_its_element": {"Ca 3d": 0.44, "Pd 4d": 0.14, "Zn 3d": 0.007}}, "ground_state": {"method": "r²SCAN", "program": "our DFT code", "energy_above_hull_meV_per_atom": 68, "magnetic_order": "none"}, "notes_on_the_results": {"notes": ["Within 1.5 eV of the Fermi level the density of states, per eV and atom and averaged over about 0.1 eV, is highest (0.47) at +0.30 eV. Within 1.5 eV of the Fermi level it is lowest (0.23) at −0.95 eV.", "The rest of the states lies in shells that aren't named, such as most elements' outer s, or in no orbital, as between the atoms. At the Fermi level it is so large that the named shells are a poor description. Most metals' empty p shells aren't projected on, so their neighbours' counts and shares take in part of that weight.", "The remaining notes are on the crystal's structure and ground state.", "The crystal lies 68 meV per atom above another structure of this formula, one built by analogy with a form of CaNi₂Zn₃, in space group P6/mmm."]}, "run_times": {"this_property": ["Our DFT code, r²SCAN single point with density of states, 2 runs (12 atoms, 252 k-points, 1,452-point k-mesh for the density of states): 48 to 51 s each on 16 vCPUs (Intel Xeon).", "Of these, the runs added for the analysis of the shells (methods run: r²SCAN) used 13 vCPU-minutes.", "Of these, the runs added for the analysis of the Fermi level (methods run: r²SCAN) used 14 vCPU-minutes.", "A calculation may also rest on runs that weren't added for it."]}}